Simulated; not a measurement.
{"formula": "ScNiRhSi2", "space_group": "I-4m2", "property": "orbital make-up of the electronic states", "method": {"name": "r²SCAN, with Löwdin's projections of the states", "program": "our DFT code", "known_error": "In our tests on 61 crystals, our DFT code and VASP agreed within 0.05 eV on a centre and 1 point on a share nine times in ten, but another choice of orbitals often changes a share by 10 to 60% of itself, and typically moves a centre by 0.1 eV, or by 0.3 for an early metal's d and 0.7 for a metal's p."}, "notes": ["Our DFT code projects the states on free atoms' orbitals, made orthogonal by Löwdin's method, and our own script averages over energy, so counts and shares are approximate.", "A shell's centre is the mean energy of the middle 80% of its filled states, over all its element's atoms, and its marks are the means around their 10% and 90% points. Its count includes its share of the bonds, so a formally empty shell has one too.", "Energies are from the Fermi level, and states are counted down to −12 eV, or −17 for Sc 3d and Si 3p. A shell may have gaps between its marks, so its centre is a mean and needn't be a level. Weight in a distant band can pull a mark far out, and the centre too.", "Densities of states are of both spins, and are converged to about 5%, except beside narrow peaks and in dips. Those at the Fermi level are averaged over about 0.1 eV, so beside a steep edge they take in its tail.", "The rest of the states lies in shells that aren't named, such as most elements' outer s, or in no orbital, as between the atoms. Most metals' empty p shells aren't projected on, so their neighbours' counts and shares take in part of that weight.", "The d shell of Sc is wide enough to take in part of the neighbours' states, so its weight in the filled states and at the Fermi level can be too high."], "values": {"filled_shells": {"Sc 3d": {"electrons_per_atom": 1.9, "centre_eV": -2.3, "lower_mark_eV": -6.8, "upper_mark_eV": -0.3}, "Ni 3d": {"electrons_per_atom": 8.9, "centre_eV": -2.55, "lower_mark_eV": -4.2, "upper_mark_eV": -1.3}, "Rh 4d": {"electrons_per_atom": 8.4, "centre_eV": -3.68, "lower_mark_eV": -5.9, "upper_mark_eV": -1.5}, "Si 3p": {"electrons_per_atom": 3.0, "centre_eV": -4.15, "lower_mark_eV": -7.1, "upper_mark_eV": -1.2}}, "states_at_the_fermi_level_per_eV_per_atom": 0.56, "mean_states_per_eV_per_atom_in_ranges_from_the_fermi_level": {"−1.5 to 0 eV": 0.48, "−0.3 to 0 eV": 0.48, "0 to 0.3 eV": 0.65, "0 to 1.5 eV": 0.47}, "shares_at_the_fermi_level_percent": {"Sc 3d": 28, "Ni 3d": 22, "Rh 4d": 21, "Si 3p": 21, "the rest": 7}, "states_at_the_fermi_level_per_eV_per_atom_of_its_element": {"Sc 3d": 0.79, "Ni 3d": 0.63, "Rh 4d": 0.6, "Si 3p": 0.3}}, "structure": {"cell": {"a": 3.839, "c": 9.861}, "sites": [["Sc", "2a", 0, 0, 0], ["Ni", "2c", 0, 0.5, 0.25], ["Rh", "2d", 0, 0.5, 0.75], ["Si", "4e", 0, 0, 0.3829]], "relaxed_in": "r²SCAN", "starting_structure": "a calculated one from the Open Quantum Materials Database"}, "ground_state": {"method": "r²SCAN", "program": "our DFT code", "energy_above_hull_meV_per_atom": 29, "magnetic_order": "none"}, "notes_on_the_results": {"notes": ["Within 1.5 eV of the Fermi level the density of states, per eV and atom and averaged over about 0.1 eV, is highest (0.81) at the lower end of that range. Within 1.5 eV of the Fermi level it is lowest (0.31) at +1.20 eV."]}, "run_times": {"this_property": ["Our DFT code, r²SCAN single point with density of states (5 atoms, 10×10×10 k-mesh, 18×18×18 k-mesh for the density of states): 47 s on 4 vCPUs (AMD EPYC)."]}}